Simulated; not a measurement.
{"title": "HI turning NH₂ into NH₃, on aminated monoclinic HfO₂(001), with 3.8 bridging NH₂ and 3.8 bridging OH per nm²", "sort": "an anion's removal by an acid", "process": "chemical etching, by neutral molecules or atoms in a vacuum, with no ions, light or solvent", "equation": "*Hf + *NH₂ + HI(g) → *Hf–I + NH₃(g)", "notation": "A star marks an atom that is bound to the rest of the solid, a dot a dangling bond, and (g) one molecule or atom in the gas.", "surface": "aminated monoclinic HfO₂(001), with 3.8 bridging NH₂ and 3.8 bridging OH per nm².", "molecules": ["HI, hydrogen iodide"], "series": [{"series": "A molecule parts over two of the surface's atoms (the proton's relay: none; the surface: aminated monoclinic HfO₂(001), with 3.8 bridging NH₂ and 3.8 bridging OH per nm²; the atoms to which its halves are drawn: Hf and NH₂)", "what_changes": "the etchant", "here": "HI"}, {"series": "A molecule parts over two of the surface's atoms (the etchant: HI; the proton's relay: none; the atoms to which its halves are drawn: a cation and NH₂)", "what_changes": "the surface and its site", "here": "aminated monoclinic HfO₂(001), with 3.8 bridging NH₂ and 3.8 bridging OH per nm²; Hf and NH₂"}], "method": {"slab": "The slab was cut from the bulk crystal, with 4 trilayers, of which the lowest is held. NH₃ was split on it, at places that were sought with the learned potential PET-MAD and ranked in r²SCAN+rVV10. Its back has the same ending, which is held too. For this record DFT relaxed all but the 40 held atoms of the slab's 128 (Hf₃₂N₈H₂₄O₆₄), in a periodic cell of 10.18 by 10.37 Å at 90° (1.06 nm²) that is 27.5 Å high.", "dft": "Plane-wave PAW DFT, with a cutoff of 540 eV (around which the plane waves fade out), the Γ point alone, Gaussian smearing of 0.01 eV and a dipole correction. Each gas is one molecule in a box, at the same cutoff. Structures were converged on r²SCAN+rVV10's own forces, to 0.03 eV/Å unless a doubt says otherwise, by our optimiser, in which a learned potential only chooses the next point. Each energy is then a single point with a search for lower electronic states, magnetic ones included. The values in HSE06-D3(BJ), rev-vdW-DF2, RPBE and ωB97M-V are such single points on r²SCAN+rVV10's structures, and not those methods' own minima or saddles. RPBE has no dispersion term, so can put a state that dispersion binds, as it does a large adsorbed molecule, far too high.", "search": "Paths were searched with the potential PET-MAD (PET-MAD-S 1.6, learned from r²SCAN without spin), with D3(BJ) added. From 3 choices of reacting atoms it relaxed 128 poses with the bonds half made, tried to climb from 4 of them to saddles, and drove the bonds from 16 other starts, and found 6 paths, repeats included. The choices were of these sorts: over two bonded atoms; over two atoms that aren't bonded. One of the lowest paths was then tried in DFT. A lower path, or another reaction altogether, may exist. Any barrier between the gas and the path's start wasn't searched for in DFT. Beside those counts, a second search from 23 new starts, with another learned potential, offered DFT one further path. The lowest product was also sought by a second search, from new starts.", "zero_point_terms": "They are harmonic, from the vibrations of 13 atoms at and around the reacting bonds, with all the others held."}, "known_errors": ["This sort of step hasn't been checked against measurements. Where 17 saddles from the same search were set against experiments, mostly for small molecules on silicon and metals, r²SCAN+rVV10's energy from the gas was off by 0.38 eV on average (70% of their mean size), and too low in 16.", "In a random 44 steps with a whole barrier, a harder search from another seed moved that by a mean 0.04 eV (3%), and lowered no highest saddle by over 0.05 eV, but in two it found only a barrier 0.3 or 0.5 eV (5 or 48%) higher. Of eight with a partial or stray path, it lowered one by 1.05 eV (75% of those barriers' mean). Of 11 with no barrier, it gave a saddle in one. ", "Energies are electronic ones, extrapolated to no smearing, with no zero-point, thermal or entropy terms and no spin–orbit coupling. They hold for this slab and coverage, and the slab's size wasn't varied for this case."], "reacting_bonds": {"mechanism_searched": "The molecule's I goes to Hf. Its H goes to NH₂, which leaves as NH₃.", "site_and_mechanism": "over two bonded atoms", "bonds_to_form": ["Hf101–I129", "N117–H130"], "bonds_to_break": ["I129–H130"], "bonds_free_to_break_or_stay": ["N117–Hf98", "N117–Hf101"]}, "outcome": "No barrier was found along this path. DFT followed it downhill to the reacted state. It starts 0.16 eV below the reactants apart, with the gas's nearest atom 2.5 Å from one of the surface's. The step's largest rise is from the path's end to the products apart.", "values": [{"quantity": "barrier from the path's start to its end", "definition": "No saddle was found, in r²SCAN+rVV10. The other methods didn't test that.", "eV": {"r²SCAN+rVV10": 0.0}}, {"quantity": "largest rise", "definition": "Each method's own largest rise from one state to a later one, between the reactants and the products, among the states that it calculated. In r²SCAN+rVV10 it's from the path's end to the products apart. In r²SCAN+rVV10 its surface after the step lies 0.17 eV above the lowest product found, so a better way to the gas may need up to that much less.", "eV": {"r²SCAN+rVV10": 1.23, "HSE06-D3(BJ)": 1.18, "rev-vdW-DF2": 1.03, "RPBE": 0.24, "ωB97M-V": 1.26}, "agreement": "The slab's 4 methods with dispersion span 0.23 eV, or 19% of r²SCAN+rVV10's value.", "zero_point_term_to_add_eV": {"r²SCAN+rVV10": -0.14}}, {"quantity": "reaction energy", "definition": "The energy of the products apart less that of the reactants apart. It's negative where the step releases energy. The surface after was relaxed from this path's end, and may not be in its lowest form.", "eV": {"r²SCAN+rVV10": -0.21, "HSE06-D3(BJ)": -0.43, "rev-vdW-DF2": -0.2, "RPBE": -0.53, "ωB97M-V": -0.2}, "agreement": "The slab's 4 methods with dispersion agree on the sign, and span 0.23 eV, or 110% of r²SCAN+rVV10's value. RPBE, without dispersion, has the same sign as r²SCAN+rVV10.", "zero_point_term_to_add_eV": {"r²SCAN+rVV10": 0.06}}, {"quantity": "reaction energy to the lowest product found", "definition": "The same equation's energy, to the lowest product of a separate search over sites and conformers, which a learned potential proposed and DFT relaxed. No path to that product was calculated. This case's series take this value. Its route or site: over two bonded atoms. In it Hf98 is bonded to O115, O93, O106, O89, O83, O87 and I129; Hf101 is bonded to O114, O95, O89, O107, O88 and I129; I129 is bonded to Hf101 and Hf98. r²SCAN+rVV10 chose that product, and in RPBE the record's other one is lower.", "eV": {"r²SCAN+rVV10": -0.38, "HSE06-D3(BJ)": -0.59, "rev-vdW-DF2": -0.32, "RPBE": -0.34, "ωB97M-V": -0.41}, "agreement": "The slab's 4 methods with dispersion agree on the sign, and span 0.27 eV, or 71% of r²SCAN+rVV10's value. RPBE, without dispersion, has the same sign as r²SCAN+rVV10."}, {"quantity": "reaction energy before anything leaves", "definition": "The energy of the path's end less that of the reactants apart.", "eV": {"r²SCAN+rVV10": -1.44, "HSE06-D3(BJ)": -1.61, "rev-vdW-DF2": -1.23, "RPBE": -0.77, "ωB97M-V": -1.46}, "agreement": "The slab's 4 methods with dispersion agree on the sign, and span 0.38 eV, or 26% of r²SCAN+rVV10's value. RPBE, without dispersion, has the same sign as r²SCAN+rVV10.", "zero_point_term_to_add_eV": {"r²SCAN+rVV10": 0.19}}, {"quantity": "desorption energy of what leaves", "definition": "The energy of the products apart less that of the path's end. It includes the surface's relaxation afterwards, and no barrier to it was searched for. In r²SCAN+rVV10 its surface after the step lies 0.17 eV above the lowest product found, so a better way to the gas may need up to that much less.", "eV": {"r²SCAN+rVV10": 1.23, "HSE06-D3(BJ)": 1.18, "rev-vdW-DF2": 1.03, "RPBE": 0.24, "ωB97M-V": 1.26}, "agreement": "The slab's 4 methods with dispersion agree on the sign, and span 0.23 eV, or 19% of r²SCAN+rVV10's value. RPBE, without dispersion, has the same sign as r²SCAN+rVV10.", "zero_point_term_to_add_eV": {"r²SCAN+rVV10": -0.14}}], "states": {"about": "All of these are r²SCAN+rVV10's, unless a key names another method. An atom's number is its place in the cell, and a bonded neighbour is any atom within about 1.3 times the sum of the covalent radii, which at a saddle can be a mere contact. Energies count from the surface before the step, with any arriving gas far away. Stiff vibrations are the harmonic ones above 1300 cm⁻¹, of the atoms around the reacting bonds alone. A slab's gap and edges are those of the whole thin slab at its k-points, surface states and underside included, so they aren't the material's own. Where a molecule has no bound empty level, its LUMO is a state of its box. The dipole is the whole cell's, and is positive where its positive end is on top.", "in_order": [{"state": "the surface before the step", "is": "a minimum", "lengths_Å": {"N117–Hf98": 2.3, "N117–Hf101": 2.2}, "stiff_vibrations_per_cm": [1563, 3121, 3500, 3581], "bonded_neighbours_Å": {"Hf98": "O115 2.02, O93 2.05, O106 2.17, O89 2.20, O83 2.22, O87 2.27, N117 2.30", "Hf101": "O114 1.98, O89 2.05, O95 2.06, O107 2.14, O88 2.20, N117 2.20", "N117": "H121 1.01, H126 1.01, Hf101 2.20, Hf98 2.30"}, "bader_charges_e": {"Hf98": 2.7, "Hf101": 2.66, "N117": -1.33}, "gap_eV": {"r²SCAN+rVV10": 4.27, "HSE06-D3(BJ)": 5.37}, "band_edges_from_the_vacuum_eV": {"r²SCAN+rVV10": {"highest_filled": -6.02, "lowest_empty": -1.75}, "HSE06-D3(BJ)": {"highest_filled": -6.7, "lowest_empty": -1.33}}, "dipole_e_Å": -0.01}, {"state": "the arriving gas", "is": "a molecule of HI", "lengths_Å": {"I129–H130": 1.61}, "stiff_vibrations_per_cm": [2322], "bonded_neighbours_Å": {"I129": "H130 1.61", "H130": "I129 1.61"}, "bader_charges_e": {"I129": 0.06, "H130": -0.06}, "homo_lumo_gap_eV": {"r²SCAN+rVV10": 5.62, "HSE06-D3(BJ)": 6.19}}, {"state": "the path's start", "is": "no minimum, but the point from which DFT's free relaxation began, as the potential's search placed it", "energy_eV": -0.16, "lengths_Å": {"Hf101–I129": 5.13, "N117–H130": 2.86, "I129–H130": 1.62, "N117–Hf98": 2.32, "N117–Hf101": 2.21}}, {"state": "the path's end", "is": "a minimum", "energy_eV": -1.44, "lengths_Å": {"Hf101–I129": 3.23, "N117–H130": 1.02, "I129–H130": 2.77, "N117–Hf98": 3.17, "N117–Hf101": 2.39}, "stiff_vibrations_per_cm": [1633, 1649, 3286, 3432, 3467, 3538], "bonded_neighbours_Å": {"Hf98": "O93 1.99, O115 2.00, O106 2.10, O83 2.13, O89 2.15, O87 2.21", "Hf101": "O114 1.98, O95 2.01, O89 2.10, O107 2.16, O88 2.29, N117 2.39, I129 3.23", "N117": "H126 1.02, H130 1.02, H121 1.03, Hf101 2.39", "I129": "Hf101 3.23", "H130": "N117 1.02"}, "bader_charges_e": {"Hf98": 2.7, "Hf101": 2.65, "N117": -1.22, "I129": -0.69, "H130": 0.42}, "gap_eV": {"r²SCAN+rVV10": 3.08, "HSE06-D3(BJ)": 3.88}, "dipole_e_Å": -0.5}, {"state": "the surface after the step", "is": "a minimum", "lengths_Å": {"Hf101–I129": 3.01}, "stiff_vibrations_per_cm": [3509], "bonded_neighbours_Å": {"Hf98": "O115 1.98, O93 1.99, O106 2.11, O89 2.14, O83 2.16, O87 2.22", "Hf101": "O114 1.96, O95 1.96, O89 2.11, O107 2.13, O88 2.28, I129 3.01", "I129": "Hf101 3.01"}, "bader_charges_e": {"Hf98": 2.69, "Hf101": 2.6, "I129": -0.65}, "gap_eV": {"r²SCAN+rVV10": 3.27, "HSE06-D3(BJ)": 4.07}, "band_edges_from_the_vacuum_eV": {"r²SCAN+rVV10": {"highest_filled": -6.12, "lowest_empty": -2.86}, "HSE06-D3(BJ)": {"highest_filled": -6.54, "lowest_empty": -2.46}}, "dipole_e_Å": -0.65}, {"state": "the leaving gas", "is": "a molecule of NH₃", "lengths_Å": {"N117–H130": 1.01}, "stiff_vibrations_per_cm": [1669, 1669, 3474, 3592, 3592], "bonded_neighbours_Å": {"N117": "H121 1.01, H130 1.01, H126 1.01", "H130": "N117 1.01"}, "bader_charges_e": {"N117": -1.05, "H130": 0.35}, "homo_lumo_gap_eV": {"r²SCAN+rVV10": 6.23, "HSE06-D3(BJ)": 6.76}}]}, "structures": {"about": "Positions in Å of the reacting groups and the atoms that hold them, with the vacuum along +z. The minima and saddles are r²SCAN+rVV10's. The slab is periodic in its plane, so two bonded atoms may be printed a cell apart.", "the path's start": "O83 5.98 8.65 14.04; O87 7.80 6.46 14.61; O88 7.80 11.65 14.62; O89 8.28 9.12 14.92; O93 4.97 7.00 15.76; O95 10.05 12.18 15.76; Hf98 6.77 7.94 15.99; Hf101 8.84 10.58 16.24; O106 5.62 9.64 16.70; O107 10.70 9.63 16.71; O114 7.40 11.59 17.15; O115 7.41 6.42 17.14; N117 8.07 9.01 17.59; H121 8.71 8.30 17.91; H126 7.50 9.29 18.38; I129 9.97 10.73 21.24; H130 9.17 10.00 20.04", "the path's end": "O83 5.98 8.63 13.97; O87 7.78 6.46 14.62; O88 7.83 11.67 14.64; O89 8.26 9.15 15.10; O93 4.94 6.95 15.69; O95 10.08 12.15 15.69; Hf98 6.67 7.91 15.86; Hf101 8.90 10.67 16.40; O106 5.74 9.58 16.74; O107 10.74 9.57 16.69; O114 7.30 11.58 17.13; O115 7.52 6.67 17.17; N117 8.37 9.20 18.21; H121 8.17 8.19 18.10; H126 7.64 9.61 18.77; I129 10.11 11.88 19.15; H130 9.22 9.29 18.76"}, "run_times": ["search for the step's paths with the learned potential PET-MAD and D3(BJ) (130 atoms): 1,678 s on 16 vCPUs (Intel Xeon).", "starts for a second search with the learned potential PET-MAD and D3(BJ) (130 atoms): 351 s on 8 vCPUs (AMD EPYC).", "searches for saddles and their ends with a learned potential, and not DFT (130 atoms): 23 s on one shared H100.", "single points on a second search's paths with the learned potential PET-MAD and D3(BJ) (130 atoms): 108 s on 4 vCPUs (AMD EPYC).", "r²SCAN+rVV10 relaxation, with the learned potential PET-MAD choosing the steps, 6 runs (126 to 128 atoms): 39 to 173 s each on 16 vCPUs (AMD EPYC, Intel Xeon, Intel Xeon 6975P-C).", "r²SCAN+rVV10 single point, with a search for lower electronic states, 8 runs (126 to 130 atoms): 124 to 220 s each on 16 vCPUs (AMD EPYC, Intel Xeon, Intel Xeon 6975P-C).", "r²SCAN+rVV10 relaxation of a molecule in the DFT code, with the learned potential PET-MAD choosing the steps, 3 runs (2 to 4 atoms): 12 to 26 s each on 8 vCPUs (AMD EPYC).", "r²SCAN+rVV10 single point of a molecule in the DFT code, with a search for lower electronic states, 3 runs (2 to 4 atoms): 15 to 63 s each on 8 vCPUs (AMD EPYC, Intel Xeon).", "r²SCAN+rVV10 search for saddles and their ends in the DFT code, with the learned potential PET-MAD choosing the steps (130 atoms): 275 s on 16 vCPUs (AMD EPYC).", "search for the lowest product with the learned potential PET-MAD and D3(BJ) (130 atoms): 565 s on 16 vCPUs (AMD EPYC).", "first guesses at the step's saddles with the learned potential PET-MAD and D3(BJ) (130 atoms): 243 s on 16 vCPUs (Intel Xeon).", "relaxations with a learned potential, and not DFT (126 atoms): 26 s on one shared H100.", "checks of the proposed structures with the learned potential PET-MAD and D3(BJ) (130 atoms): 43 s on 8 vCPUs (AMD EPYC).", "relaxations with the learned potential PET-MAD and D3(BJ) (126 atoms): 70 s on 8 vCPUs (AMD EPYC).", "rev-vdW-DF2 single point, with a search for lower electronic states, 2 runs (126 to 128 atoms): 61 to 133 s each on 16 vCPUs (AMD EPYC).", "RPBE single point, with a search for lower electronic states, 2 runs (126 to 128 atoms): 48 to 70 s each on 16 vCPUs (AMD EPYC, Intel Xeon 6975P-C).", "HSE06-D3(BJ) single point, with a search for lower electronic states (126 atoms): 926 s on 16 vCPUs (Intel Xeon).", "ωB97M-V single point, with a search for lower electronic states (126 atoms): 2,082 s on 16 vCPUs (Intel Xeon).", "rev-vdW-DF2 single point of a molecule in the DFT code, with a search for lower electronic states, 2 runs (2 to 4 atoms): 14 s each on 8 vCPUs (AMD EPYC).", "RPBE single point of a molecule in the DFT code, with a search for lower electronic states, 2 runs (2 to 4 atoms): 9 s each on 8 vCPUs (AMD EPYC).", "HSE06-D3(BJ) single point of a molecule in the DFT code, with a search for lower electronic states, 2 runs (2 to 4 atoms): 14 to 20 s each on 8 vCPUs (AMD EPYC).", "ωB97M-V single point of a molecule in the DFT code, with a search for lower electronic states, 2 runs (2 to 4 atoms): 42 to 48 s each on 8 vCPUs (AMD EPYC).", "HSE06-D3(BJ) single point, with a search for lower electronic states (128 atoms): 27 s on one H100.", "ωB97M-V single point, with a search for lower electronic states (128 atoms): 44 s on one H100.", "rev-vdW-DF2 single points on 2 structures in the DFT code, with a search for lower electronic states (130 atoms): 82 s on 16 vCPUs (AMD EPYC).", "RPBE single points on 2 structures in the DFT code, with a search for lower electronic states (130 atoms): 161 s on 16 vCPUs (AMD EPYC).", "HSE06-D3(BJ) single points on 2 structures in the DFT code, with a search for lower electronic states (130 atoms): 37 s on one H200.", "ωB97M-V single points on 2 structures in the DFT code, with a search for lower electronic states (130 atoms): 64 s on one H200.", "r²SCAN+rVV10 force constants by finite differences in the DFT code, 3 runs (126 to 130 atoms): 693 to 837 s each on 16 vCPUs (AMD EPYC).", "r²SCAN+rVV10 force constants by finite differences in the DFT code, 2 runs (2 to 4 atoms): 31 to 55 s each on 8 vCPUs (AMD EPYC)."]}